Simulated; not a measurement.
{"formula": "Ni3V2O8", "space_group": "Cmce", "property": "band gap and magnetic moments under pressure", "method": {"name": "r²SCAN+U (U = 2.4 eV on Ni and 1 eV on V), from cells of slightly less and more volume with the shape and atoms relaxed, at 0 K", "program": "dft", "known_error": "In our tests of r²SCAN on nine mostly stiff crystals without moments, the gap's dE/d ln V was on average 1.0 eV from the measured one and its dE/dP 7 meV per GPa, though a soft crystal's error per GPa can be many times that, and those tests say nothing of a magnet's slopes."}, "notes": ["The remaining notes are on the crystal's structure and ground state.", "In our tests on oxides of divalent Mn or Ni, the gap in r²SCAN with a U was mostly too narrow, by up to 1.8 eV.", "r²SCAN+U can choose the wrong magnetic order, or give one to a crystal that really has none."], "caution": "Some of these results are doubtful; see the notes after them.", "values": {"gap_slope_with_pressure_meV_per_GPa": -16.4, "gap_slope_with_log_volume_eV": 2.32, "least_direct_gap_slope_with_log_volume_eV": null, "log_moment_slope_with_log_volume": 0.09, "hydrostatic_bulk_modulus_GPa": 142}, "measured": ["The measured bulk modulus is 143 GPa, by high-pressure x-ray diffraction (quoted by Sánchez-Martín et al., Journal of Physical Chemistry C, 2023).", "Crystals usually soften as they warm, so a modulus that is measured at room temperature tends to lie below the true one at 0 K.", "Measured: bulk modulus 139 GPa (kagome staircase, orthorhombic, 298 K, third-order Birch-Murnaghan fit, hydrostatic data up to 7.6 GPa, synchrotron powder XRD).", "Measured: bulk modulus 139 GPa (orthorhombic, kagome staircase, 298 K, third-order Birch-Murnaghan fit, hydrostatic data to 7.6 GPa, high-pressure powder XRD)."], "structure": {"cell": {"a": 5.92, "b": 11.402, "c": 8.237}, "sites": [["Ni", "4a", 0, 0, 0], ["Ni", "8e", 0.25, 0.1304, 0.25], ["V", "8f", 0, 0.124, 0.6188], ["O", "8f", 0, -0.0004, 0.2459], ["O", "8f", 0, 0.2489, 0.2298], ["O", "16g", 0.2338, 0.1187, 0.4992]], "relaxed_in": "r²SCAN+U (U = 2.4 eV on Ni and 1 eV on V)", "starting_structure": "a measured one from the Crystallography Open Database"}, "ground_state": {"method": "r²SCAN+U", "program": "dft", "energy_above_hull_meV_per_atom": 0, "band_gap_eV": 2.83, "magnetic_order": "ferrimagnetic", "kind_of_order_is_decided_in_this_method": false}, "notes_on_the_results": {"notes": ["With 2% less and more volume (steps of 0.02 in ln V), and the shape and atoms relaxed, in the same magnetic order, the pressure changes by +2.95 and −2.73 GPa, which is a bulk modulus of 142 GPa. Each 1% of volume changes a by 0.37%, b by 0.30% and c by 0.33%.", "The r²SCAN+U gap changes by −48 meV when squeezed and by +45 meV when stretched, so dE/d ln V is 2.32 eV and dE/dP is −16.4 meV per GPa.", "The least direct gap changes by −35 meV when squeezed and by +23 meV when stretched. Those make no single slope. The squeezed side alone gives a dE/d ln V of 1.75 eV and the stretched side 1.17, and neither counts as a result.", "The integral of the spin density's size, which is 0.45 μB per atom, changes by −0.18% when squeezed and by +0.16% when stretched, so d ln m/d ln V is 0.09. The net moment doesn't change.", "The remaining notes are on the crystal's structure and ground state.", "The magnetic order is undecided, since the lowest states are too close to rank with confidence.", "The gap depends on the order: in r²SCAN+U and on the same k-points, another state, with opposed spins and no net moment, has a gap that is 0.07 eV wider."]}, "run_times": {"this_property": ["r²SCAN+U relaxation in a fixed cell, 7 runs (26 atoms, 160 k-points, spin-polarised): from 79 s (2 steps) to 3.7 min (5 steps) on 16 vCPUs (AMD EPYC), summing to 18 min.", "r²SCAN+U single point with band energies, 3 runs (26 atoms, 160 k-points, spin-polarised): from 45 s to 2.9 min (both of those: bands at 53 k-points) on 16 vCPUs, summing to 4.7 min.", "Together these used 6.1 vCPU-hours."]}}